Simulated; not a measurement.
{"reaction": "[Au(C₆H₅N₃)(H₂O)]⁺ ⇌ [Au(C₆H₄N₃)(H₂O)] + H⁺", "what": "Loss of a proton from Au(I) with 1 × benzotriazole, at a net charge of +1", "ligand": {"name": "benzotriazole", "as_a_neutral_molecule": "C₆H₅N₃", "SMILES_without_its_movable_protons,_and_with_its_donors_numbered": "c12ccccc1[n-:1][n:2][n:3]2"}, "about": "An equilibrium in water at 25 °C and infinite dilution, of the sort that decides what wet etches, cleans and polishes dissolve and keep in solution. A complex here has one central atom, and is given in its lowest form found, with whatever number of bound waters that has. Ions and ligands are crossed to fill series, so many of these species would really precipitate, polymerise or react further, or form too slowly to be seen, and none of that is considered.", "series": ["Loss of a proton from M(I) with 1 × benzotriazole, at a net charge of +1", "Loss of a proton from Au(I) with 1 × L, at a net charge of +1", "Loss of a proton from Au(I) with n × benzotriazole, at a net charge of +1", "Loss of a proton from Au(I) with 1 × benzotriazole, at a net charge of q"], "method": {"solvent": "There are two models of the water, both inside a continuum. The fuller one gives each solute 12 explicit outer waters, beyond any that are bound to its centre. The other has no outer waters. The continuum has no hydrogen bonds, and hydrates small or highly charged ions too weakly, so without outer waters a reaction that neutralises charge is often too favourable by many powers of ten.", "structures": "The learned potential OrbMol-v2, with a cheap continuum and corrections from DFT, searched the number of bound waters, the donors, the protons' places, the shape and the conformation. The lowest forms were then relaxed in B3LYP-D4 by PySCF, in C-PCM water with SMD's radii, with def2-SVP on H to F, def2-TZVP on heavier atoms (less the main groups' f functions), and diffuse functions on N, chalcogens and halogens. They were ranked by their free energy in ωB97M-V, the main method, less 8 kJ/mol for each bound water, which is our estimate of its gain from outer waters. The lowest was given outer waters, as were any close second and any likely form with one or two more bound waters, which may last only among outer ones. The lowest of those was then taken, by that method and the potential's vibrations, or by DFT's own where those were in doubt. It's used in every method. The model with no outer waters uses the form from which that cluster was begun, which needn't be its own lowest. Except under its clusters, a species is described below as it is with no outer waters.", "outer_waters": "The learned potential searched about 250 arrangements of the outer waters on that form, and B3LYP-D4 relaxed the whole of the likeliest cluster in which the solute keeps its protons and ligands. Its vibrations are from one-sided differences of DFT's forces, less the potential's estimate of their anharmonic error. A solute X has the chemical potential of X(H₂O)₁₂, less that of (H₂O)₁₂ at a twelfth of the liquid's concentration. One minimum so stands for the liquid's many arrangements. Bound waters may come off as it relaxes, which leaves more than 12 outer ones, and those further ones are subtracted at water's own chemical potential. The solute's conformation isn't searched again among the waters, so it may keep an inner hydrogen bond that they would really open. A free ligand, or an ion with only water's ligands, usually has the mean of two or three independent searches. Any CCSD(T) value with outer waters is ωB97M-V's, plus what CCSD(T) changes in the reaction without them, in which each proton is for this counted as H₃O⁺ less H₂O. There is none if a species has another form among the waters.", "free_energies": "All methods share the terms for nuclear motion: a rigid rotor with B3LYP-D4's unscaled harmonic vibrations, from differences of its forces, with Grimme's free-rotor entropy for modes under about 100 cm⁻¹. Small imaginary wavenumbers, which waters' nearly free turns often give, count as real. The terms include the spin's multiplicity and the symmetry number, which for a complex and its clusters is that of its donors on the nearest ideal polyhedron, halved if it's chiral and its ligand isn't. A linear complex has the whole molecule's, if that is larger. Other forms, conformers and orbital degeneracy aren't counted. Solutes are at 1 mol/L, and water is the pure liquid.", "energies": "Final energies are single points by PySCF, in the def2-TZVPD basis with density fitting, in SMD's continuum of water at 25 °C, with SMD18's radii for Br and I and at least 2 Å for each metal. Elements past Kr have def2's scalar-relativistic core potentials, and there is no other relativity, no spin–orbit coupling and no counterpoise correction. The second continuum is C-PCM, with 1.2 times the van der Waals radii (1.32 Å for H, and at least 2.4 Å for metals) and no surface tensions. The values in a vacuum are on the same structures. There most ions with two or more negative charges don't bind their last electrons, which only the basis holds in. CCSD(T) is a composite estimate of its basis limit in a vacuum, with ωB97M-V's solvation energy added: Hartree–Fock in quadruple zeta, MP2's correlation extrapolated from triple and quadruple zeta (both by PySCF), and Psi4's DLPNO-CCSD(T) less its local MP2 in triple zeta, with its normal cut-offs, but for a tight one on pairs and looser ones on triples. The bases are jun-cc-pV(n+d)Z for H, B to F and Al to Cl, cc-pwCVnZ for the d block, and aug-cc-pwCVnZ less its highest diffuse shell for the heavier p block, with core potentials from Cu on. The d block's outer cores and the heavier p block's d shells are correlated, and other cores are frozen. On 14 small reactions of ours, the local approximation was 0.014 eV (0.6% of their mean size) from canonical CCSD(T) on average, and at most 0.04 eV (3%), and bound every complex a little too weakly.", "water": "With outer waters, a water molecule's chemical potential is the step from (H₂O)₁₂ to (H₂O)₁₃, by the means of about 16 searches of each. Without them, it's that of one molecule in the continuum, at 55.34 mol/L.", "protons": "With outer waters, the proton's chemical potential is calculated, as the step from (H₂O)₁₂ to H⁺(H₂O)₁₂. Without them it isn't calculated: its hydration free energy is −1112.5 kJ/mol, which Tissandier and colleagues derived from measurements (as given by Kelly, Cramer and Truhlar, J. Phys. Chem. B 111, 408).", "properties": "Charges, spins and Wiberg's bond orders are of ωB97M-V's orbitals in SMD, in intrinsic atomic orbitals that are built on the free atoms' Hartree–Fock orbitals. The frontier levels are that calculation's too, where the lowest empty one is often a diffuse state, and the dipole is about the centre of mass.", "tests": "Of 464 species that were searched again with twice the starts, 13 came out over 14 kJ/mol lower with outer waters, which is 2.5 powers of ten in a constant, and 13 as much higher. The largest fall was 25 kJ/mol. Of 925 searches of outer waters on ions that had several, 1 ended over 25 kJ/mol above their middle one, or the lower of two. Such a stray is left out, but wouldn't be noticed in a complex with a ligand, which nearly always has only one. In 189 reactions with no outer waters, ωB97M-V/def2-QZVPPD was 2.9 kJ/mol from the main method on average (4.2% of their free energies' mean size). In 189 reactions with no outer waters, ωB97M-V by Psi4 was 0.9 kJ/mol from the main method on average (1.3% of their free energies' mean size).", "runs": "The runs below include those on rival forms, whose warnings needn't apply to the forms that are used."}, "results": [{"model": "with 12 outer waters", "equation": "[Au(C₆H₅N₃)(H₂O)]⁺ ⇌ [Au(C₆H₄N₃)(H₂O)] + H⁺", "known_error": "Against 183 pKa values of complexes and oxoacids that were measured, or follow from measured constants, ωB97M-V's values with 12 outer waters were 1.6 powers of ten off on average (26% of their mean size), with a mean error of −0.3. The other methods' average misses were: PBE0-D3(BJ) 2.2, r²SCAN-D4 2.6, CCSD(T) 2.1 (on 81). Between like-charged cases that differ only in the ion or the ligand, the 1548 changes were off by 55% of their measured mean size, and 90% of the 1221 of a power of ten or more had the right sign. Within one oxidation state, the 563 changes were off by 80% of their measured mean size, and 85% of the 362 of a power of ten or more had the right sign. The check of ωB97M-V, whose marks were 2 powers of ten, 50% and 85%, was missed. For the 50 with this case's charges, the mean error was −0.1, with a standard deviation of 2.5. Too few have this ion or this ligand to give an error for those.", "scatter": "Independent searches of one solute's outer waters scatter by about 6 kJ/mol, which here is a standard deviation of about 1.4 in the value.", "pKa": {"ωB97M-V": 3.3, "PBE0-D3(BJ)": 2.8, "r²SCAN-D4": 1.8, "CCSD(T)": 2.2}, "agreement": "The 4 methods agree in sign, and span 1.5, or 45% of ωB97M-V's value. They share the structures and the model of the water, whose errors aren't in that spread."}, {"model": "with no outer waters", "equation": "[Au(C₆H₅N₃)(H₂O)]⁺ ⇌ [Au(C₆H₄N₃)(H₂O)] + H⁺", "known_error": "Against 184 pKa values of complexes and oxoacids that were measured, or follow from measured constants, ωB97M-V's values with no outer waters were 3.7 powers of ten off on average (61% of their mean size), with a mean error of −1.6. The other methods' average misses were: PBE0-D3(BJ) 3.7, r²SCAN-D4 3.6, LC-ωPBE-D3(BJ) 3.8, CCSD(T) 4.3 (on 98). Between like-charged cases that differ only in the ion or the ligand, the 1583 changes were off by 91% of their measured mean size, and 87% of the 1256 of a power of ten or more had the right sign. Within one oxidation state, the 564 changes were off by 118% of their measured mean size, and 85% of the 363 of a power of ten or more had the right sign. The check of ωB97M-V, whose marks were 2 powers of ten, 50% and 85%, was missed. For the 50 with this case's charges, the mean error was −2.6, with a standard deviation of 3.1. Too few have this ion or this ligand to give an error for those.", "pKa": {"ωB97M-V": 1.9, "PBE0-D3(BJ)": 4.7, "r²SCAN-D4": 3.3, "LC-ωPBE-D3(BJ)": 5.8, "CCSD(T)": 2.5}, "agreement": "The 5 methods agree in sign, and span 3.9, or 205% of ωB97M-V's value. They share the structures and the model of the water, whose errors aren't in that spread.", "in_another_continuum": {"ωB97M-V in C-PCM": 1.0}}], "free_energy's_parts_kJ_per_mol": {"ωB97M-V energy in a vacuum": 1042.3, "ωB97M-V SMD solvation": 136.8, "the protons' cited hydration": -1112.5, "B3LYP-D4 nuclear motion, with spin and symmetry": -55.4, "total with no outer waters": 11.1, "ωB97M-V change to the model with outer waters": 7.7, "total with 12 outer waters": 18.9}, "species": [{"species": "[Au(C₆H₅N₃)(H₂O)]⁺", "spin": "singlet", "coordination_number": 2, "shape": "linear", "opposite_each_other": ["H₂O and ring N (like atom 1) of C₆H₅N₃"], "bonds_to_the_centre": [{"donor": "ring N (like atom 1) of C₆H₅N₃", "B3LYP-D4_lengths_Å": [2.009], "ωB97M-V_bond_orders": [0.45]}, {"donor": "H₂O", "B3LYP-D4_lengths_Å": [2.084], "ωB97M-V_bond_orders": [0.28]}], "ωB97M-V_charges_e": {"Au": 0.56, "C₆H₅N₃": 0.26, "H₂O": 0.18}, "the_ligands'_movable_protons_are_on": {"ring N (like atom 1)": 1}, "most_positive_proton": {"on": "O", "ωB97M-V_charge_e": 0.455, "B3LYP-D4_bond_length_Å": 0.975}, "ωB97M-V_levels_eV": {"highest filled": -9.357, "lowest empty": 0.089}, "ωB97M-V_dipole_D": 2.08, "ωB97M-V_SMD_solvation_energy_kJ_per_mol": -247.0, "CCSD_T1_diagnostic": 0.0124, "B3LYP-D4_zero_point_energy_kJ_per_mol": 352.1, "symmetry_number": 1, "searched": {"relaxations by the learned potential": 220, "constitutions ranked by DFT": 13, "forms that DFT began to relax": 9}, "B3LYP-D4_harmonic_wavenumbers_cm⁻¹": "88i 70 80 146 156 222 244 308 436 442 458 551 576 579 656 667 698 758 773 793 800 887 918 991 1014 1034 1070 1131 1147 1194 1264 1310 1331 1361 1432 1433 1484 1545 1589 1652 1679 3197 3206 3218 3225 3561 3709 3776", "B3LYP-D4_atoms_Å": "Au 0.000 0.000 0.000; C -0.449 3.927 -1.422; C -0.553 5.312 -1.216; C -0.487 5.733 0.103; C -0.325 4.820 1.182; C -0.222 3.453 0.978; C -0.288 3.019 -0.357; N -0.224 1.767 -0.929; N -0.332 1.854 -2.229; N -0.465 3.130 -2.532; H -0.677 6.007 -2.048; H -0.563 6.799 0.326; H -0.280 5.214 2.199; H -0.098 2.744 1.797; O 0.232 -1.855 0.920; H -0.565 3.402 -3.512; H 1.050 -1.925 1.446; H -0.496 -2.076 1.529", "its_clusters_with_outer_waters": [{"hydrogen_bonds_given_to_the_outer_waters": 3, "hydrogen_bonds_taken_from_them": 1, "ωB97M-V_charge_on_them_e": 0.26, "B3LYP-D4_bonds_to_the_centre_Å": {"ring N (like atom 1) of C₆H₅N₃": [2.012], "H₂O": [2.053]}, "ωB97M-V_chemical_potential_less_that_with_no_outer_waters_kJ_per_mol": -10.5}], "the_first_cluster's_B3LYP-D4_atoms_Å": "Au 0.000 0.000 0.000; C -0.045 3.978 -1.380; C 0.103 5.363 -1.189; C 0.449 5.764 0.092; C 0.644 4.833 1.151; C 0.498 3.469 0.964; C 0.147 3.053 -0.332; N -0.079 1.811 -0.874; N -0.385 1.932 -2.141; N -0.369 3.208 -2.459; H -0.047 6.072 -2.003; H 0.578 6.828 0.300; H 0.915 5.213 2.138; H 0.645 2.746 1.769; O 0.075 -1.848 0.890; H -0.602 3.481 -3.458; H 0.924 -2.322 0.611; H -0.695 -2.407 0.565; O 1.357 -5.167 -1.226; H 2.052 -5.838 -1.306; H 1.766 -4.403 -0.738; O 1.576 -1.740 -3.985; H 2.047 -1.753 -4.832; H 1.182 -2.653 -3.874; O -0.803 -0.347 -3.818; H -0.665 0.415 -3.214; H 0.086 -0.764 -3.920; O -0.947 3.702 -5.049; H -1.121 2.805 -5.441; H -1.767 4.203 -5.178; O 2.275 -2.977 0.052; H 2.614 -2.304 -0.597; H 2.976 -3.089 0.740; O -1.389 1.194 -6.016; H -1.162 0.578 -5.273; H -0.783 0.959 -6.735; O -1.056 -5.792 -0.111; H -1.537 -6.348 -0.743; H -0.166 -5.648 -0.519; O -1.966 -2.701 -2.820; H -1.987 -2.769 -1.841; H -1.630 -1.803 -3.037; O 0.318 -4.068 -3.563; H -0.536 -3.660 -3.275; H 0.692 -4.488 -2.754; O -1.933 -3.253 -0.065; H -2.756 -3.179 0.443; H -1.690 -4.220 -0.060; O 4.181 -3.373 1.991; H 4.982 -2.842 1.855; H 3.861 -3.108 2.868; O 3.032 -1.101 -1.758; H 2.651 -0.267 -1.440; H 2.525 -1.311 -2.582"}, {"species": "[Au(C₆H₄N₃)(H₂O)]", "spin": "singlet", "coordination_number": 2, "shape": "linear", "opposite_each_other": ["H₂O and ring N (like atom 1) of C₆H₄N₃"], "bonds_to_the_centre": [{"donor": "ring N (like atom 1) of C₆H₄N₃", "B3LYP-D4_lengths_Å": [1.996], "ωB97M-V_bond_orders": [0.49]}, {"donor": "H₂O", "B3LYP-D4_lengths_Å": [2.094], "ωB97M-V_bond_orders": [0.27]}], "ωB97M-V_charges_e": {"Au": 0.51, "C₆H₄N₃": -0.69, "H₂O": 0.18}, "most_positive_proton": {"on": "O", "ωB97M-V_charge_e": 0.453, "B3LYP-D4_bond_length_Å": 0.974}, "ωB97M-V_levels_eV": {"highest filled": -8.515, "lowest empty": 0.772}, "ωB97M-V_dipole_D": 14.22, "ωB97M-V_SMD_solvation_energy_kJ_per_mol": -110.2, "CCSD_T1_diagnostic": 0.0129, "B3LYP-D4_zero_point_energy_kJ_per_mol": 315.9, "symmetry_number": 1, "searched": {"relaxations by the learned potential": 440, "constitutions ranked by DFT": 19, "forms that DFT began to relax": 11}, "other_forms": [{"form": "[Au(C₆H₅N₃)(OH)]", "spin": "singlet", "shape": "linear", "donors": {"ring N (like atom 1) of C₆H₅N₃": 1, "OH": 1}, "the_ligands'_movable_protons_are_on": {"ring N (like atom 1)": 1}, "free_energy_above_it_with_no_outer_waters_kJ_per_mol": {"ωB97M-V": 3.2, "PBE0-D3(BJ)": -4.4, "r²SCAN-D4": -8.7, "LC-ωPBE-D3(BJ)": -4.4}}], "B3LYP-D4_harmonic_wavenumbers_cm⁻¹": "23 69 78 147 156 225 251 291 426 441 466 552 562 586 656 670 739 768 795 799 879 922 979 1012 1019 1074 1124 1145 1147 1267 1297 1312 1353 1431 1474 1521 1586 1629 1666 3182 3191 3200 3204 3714 3782", "B3LYP-D4_atoms_Å": "Au 0.000 0.000 0.000; C 3.367 -0.243 2.456; C 4.059 -0.789 3.557; C 3.403 -1.759 4.298; C 2.088 -2.190 3.966; C 1.396 -1.662 2.886; C 2.061 -0.677 2.133; N 1.708 0.053 1.032; N 2.728 0.870 0.710; N 3.725 0.714 1.541; H 5.068 -0.456 3.809; H 3.902 -2.209 5.160; H 1.614 -2.958 4.583; H 0.387 -1.990 2.629; O -1.776 -0.040 -1.108; H -2.035 -0.941 -1.371; H -2.537 0.323 -0.619", "forms_compared_with_outer_waters": {"about": "Each is from its own search, and as DFT left it. Their free energies are by ωB97M-V and the learned potential's vibrations, and are unsure by about 10 kJ/mol. ", "forms": [{"form": "[Au(C₆H₄N₃)(H₂O)]", "spin": "singlet", "shape": "linear", "donors": {"ring N (like atom 1) of C₆H₄N₃": 1, "H₂O": 1}, "free_energy_kJ_per_mol": 0}, {"form": "[Au(C₆H₅N₃)(OH)]", "spin": "singlet", "shape": "linear", "donors": {"ring N (like atom 1) of C₆H₅N₃": 1, "OH": 1}, "the_ligands'_movable_protons_are_on": {"ring N (like atom 1)": 1}, "free_energy_kJ_per_mol": 20}]}, "its_clusters_with_outer_waters": [{"hydrogen_bonds_given_to_the_outer_waters": 2, "hydrogen_bonds_taken_from_them": 2, "ωB97M-V_charge_on_them_e": 0.03, "B3LYP-D4_bonds_to_the_centre_Å": {"ring N (like atom 1) of C₆H₄N₃": [2.006], "H₂O": [2.063]}, "ωB97M-V_chemical_potential_less_that_with_no_outer_waters_kJ_per_mol": -9.8}], "the_first_cluster's_B3LYP-D4_atoms_Å": "Au 0.000 0.000 0.000; C 3.633 -0.300 2.072; C 4.447 -0.852 3.083; C 3.875 -1.829 3.882; C 2.530 -2.258 3.695; C 1.721 -1.723 2.705; C 2.299 -0.730 1.891; N 1.821 0.004 0.842; N 2.792 0.818 0.420; N 3.880 0.661 1.129; H 5.477 -0.521 3.223; H 4.466 -2.287 4.679; H 2.129 -3.032 4.354; H 0.689 -2.048 2.558; O -1.876 0.058 -0.858; H -2.024 -0.688 -1.511; H -1.924 0.911 -1.410; O 4.029 0.116 -3.189; H 3.740 0.957 -2.750; H 4.754 -0.219 -2.640; O 0.698 1.560 -3.305; H 1.471 2.021 -2.905; H 0.895 0.610 -3.146; O -1.786 2.218 -2.293; H -2.373 2.117 -3.084; H -0.876 2.055 -2.643; O 1.618 -1.105 -2.938; H 2.548 -0.767 -3.009; H 1.476 -1.301 -1.999; O -3.248 1.786 -4.583; H -3.726 0.945 -4.391; H -2.437 1.519 -5.069; O 6.009 2.301 0.533; H 5.258 1.693 0.792; H 6.312 2.699 1.363; O -0.742 1.064 -5.592; H -0.127 1.410 -4.904; H -0.358 1.314 -6.446; O -2.367 -1.777 -2.710; H -2.422 -2.706 -2.438; H -1.675 -1.739 -3.433; O -0.518 -1.567 -4.631; H 0.301 -1.456 -4.099; H -0.642 -0.692 -5.063; O 2.967 2.300 -1.931; H 3.631 3.007 -1.744; H 2.836 1.831 -1.065; O 4.972 4.071 -1.270; H 5.374 3.492 -0.572; H 4.660 4.858 -0.798; O -4.539 -0.593 -3.934; H -3.826 -1.074 -3.450; H -5.230 -0.436 -3.273"}], "run_times": ["a search by a learned potential (OrbMol-v2, with a cheap continuum), with single points and forces by B3LYP-D4 in C-PCM water in PySCF, 2 runs (21 to 23 atoms): 294 to 321 s each on 16 vCPUs (AMD EPYC).", "relaxation of the likeliest forms by B3LYP-D4 in C-PCM water, in PySCF, 4 runs (17 to 21 atoms): 143 to 479 s each on 8 vCPUs (AMD EPYC, Intel Xeon).", "a search by a learned potential (OrbMol-v2, with a cheap continuum), with single points by B3LYP-D4 in C-PCM water in PySCF (3 atoms): 18 s on 8 vCPUs (AMD EPYC).", "relaxation of the likeliest forms by B3LYP-D4 in C-PCM water, in PySCF (3 atoms): 17 s on 4 vCPUs (AMD EPYC).", "vibrations by B3LYP-D4 in C-PCM water, in PySCF (3 atoms): 5 s on 4 vCPUs (AMD EPYC).", "def2-TZVPD single points in PySCF, in four functionals in SMD water, and in ωB97M-V also in C-PCM and a vacuum, 6 runs (3 to 18 atoms): 11 to 647 s each on 4 vCPUs (AMD EPYC).", "vibrations by B3LYP-D4 in C-PCM water, in PySCF, 3 runs (17 to 18 atoms): 258 to 368 s each on 16 vCPUs (AMD EPYC, Intel Xeon).", "a search for forms with more bound waters by a learned potential (OrbMol-v2, with a cheap continuum), with single points by B3LYP-D4 in C-PCM water in PySCF, 2 runs (20 to 21 atoms): 55 to 63 s each on 8 vCPUs (AMD EPYC).", "a search of outer waters by a learned potential (OrbMol-v2, with a cheap continuum), 3 runs (53 to 54 atoms): 1,121 to 1,256 s each on 32 vCPUs (AMD EPYC).", "relaxation with outer waters by B3LYP-D4 in C-PCM water, in PySCF, 3 runs (53 to 54 atoms): 502 to 901 s each on 16 vCPUs (AMD EPYC, Intel Xeon).", "vibrations with outer waters by B3LYP-D4 in C-PCM water, in PySCF, 4 runs (53 to 54 atoms): 1,742 to 2,443 s each on 32 vCPUs (AMD EPYC, Intel Xeon).", "def2-TZVPD single points in PySCF, in three functionals in SMD water, 3 runs (53 to 54 atoms): 714 to 1,596 s each on 32 vCPUs (AMD EPYC).", "a search by a learned potential (OrbMol-v2, with a cheap continuum), with single points by B3LYP-D4 in C-PCM water in PySCF (20 atoms): 214 s on 16 vCPUs (AMD EPYC)."]}